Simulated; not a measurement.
{"formula": "PdSO3", "space_group": "P2_1/m", "property": "effective masses", "method": {"name": "r²SCAN+rVV10 without spin–orbit coupling or phonons, as the bare bands' conductivity masses, averaged over each edge's carriers at 300 K", "program": "The DFT code and BoltzTraP2 26.3.1"}, "notes": ["The layers lie in the bc plane.", "A carrier's mass is the harmonic mean over directions.", "The distance to the next band is the least at one k-point, among the states within 0.1 eV of the edge.", "Values are capped at 50 mₑ. A heavier mass is only rough, and the interpolation's noise can make it far too light.", "Coordinates of k are in the reciprocal axes of the conventional cell."], "caution": "Some of these results are doubtful; see the notes after them.", "structure": {"cell": {"a": 5, "b": 6.343, "c": 5.042, "beta": 119.34}, "sites": [["Pd", "2e", 0.157, 0.25, 0.3517], ["S", "2e", 1.0114, 0.25, 0.6906], ["O", "2e", 0.2816, 0.25, 1.001], ["O", "4f", 0.1983, 0.5679, 0.3555]], "relaxed_in": "r²SCAN+rVV10", "starting_structure": "a calculated one from the Alexandria database"}, "values": {"electron_mass_mₑ": 0.46, "electron_masses_by_direction_mₑ": {"along c": 0.28, "along b": 0.35, "normal to the bc plane": "over 50"}, "electron_mass_within_layers_mₑ": 0.31, "electron_density_of_states_mass_mₑ": 1.4, "effective_density_of_conduction_states_at_300_K_per_cm3": 4e+19, "conduction_bottom_at": "zone-boundary point k = (0, 0, 0.5)", "distance_to_the_next_conduction_band_eV": 0.17, "hole_mass_mₑ": 1.5, "hole_masses_by_direction_mₑ": {"at 18° from c": 0.85, "along b": 1.7, "at 18° from the normal to the bc plane": 4.5}, "hole_mass_within_layers_mₑ": 1.2, "hole_density_of_states_mass_mₑ": 2.7, "effective_density_of_valence_states_at_300_K_per_cm3": 1.1e+20, "valence_top_at": "near k = (0.5, 0.44, −0.5)", "distance_to_the_next_valence_band_eV": 0.0}, "ground_state": {"method": "r²SCAN+rVV10", "program": "dft", "energy_above_hull_meV_per_atom": 53, "magnetic_order": "none"}, "notes_on_the_results": {"notes": ["Electrons, whose edge lies at the zone-boundary point k = (0, 0, 0.5): 0.28 mₑ along c, 0.35 along b and 56 normal to the bc plane, with a harmonic mean of 0.46. Within the layers the mass runs from 0.28 mₑ along c to 0.35 along b, with a harmonic mean of 0.31. Their density-of-states mass, with all bands and valleys, is 1.37 mₑ. At the edge's own wavevector, the next band lies 0.22 eV higher. Among the states within 0.1 eV of the edge, that vertical distance falls to about 0.17 eV.", "The gap of these bands, 1.07 eV, is well under HSE06's with spin–orbit coupling, 2.37, so a light band's mass is probably too light.", "The remaining notes are on the crystal's structure and ground state.", "Learned potentials relaxed some other structures of this formula and put them higher, and DFT didn't calculate them, so one may still be lower.", "In our tests on compounds of Rh, Ir, Pd, Pt or Au with oxygen or a halogen, so narrow a gap in r²SCAN+rVV10 was typically 45 to 65% narrower than HSE06's, which may itself be too wide."], "on_the_method": {"known_error": "These bands' gap is far from HSE06's, which our tests don't cover, and a light band's mass can then be off by a factor of two or more."}}, "run_times": {"this_property": ["r²SCAN+rVV10 single point with band energies, 5 runs (10 atoms, 60 k-points): from 5 s (bands at 120 k-points) to 11 s (bands at 320 k-points) on 16 vCPUs (AMD EPYC), summing to 45 s.", "r²SCAN+rVV10 single point with band energies (10 atoms, 60 k-points, bands at 1 k-point): 6 s on 4 vCPUs (AMD EPYC).", "BoltzTraP2, band interpolation and Boltzmann transport (10 atoms, 5 bands, 622 irreducible k-points): 10 s on 4 vCPUs (Intel Xeon).", "Together these used 13 vCPU-minutes."]}}